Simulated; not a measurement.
{"formula": "Mn2CoRhAs2", "space_group": "Pm", "property": "Bader charges", "method": {"name": "r²SCAN, with Bader's analysis of the density", "program": "our DFT code", "known_error": "In our tests on over 100 crystals, our DFT code's and VASP's mean charges of an element differed by 0.01 e in the median, and by about 0.3 e at most, in perchlorates, where our DFT code's match a calculation with all the electrons."}, "notes": ["Sites are numbered by element in the order of the structure's list, and are given only where an element's atoms differ by 0.05 e or more.", "A Bader charge is not an oxidation state: in a salt it's usually smaller, and in an alloy it also counts how the atoms share the space.", "Our own script averages the atoms' charges, and gives any maximum of the density on a bond between two like atoms of a non-metal or metalloid to those atoms.", "Electrons between the atoms, as in an electride, count as an atom's unless the density has a maximum there.", "The remaining notes are on the crystal's structure and ground state.", "r²SCAN puts the magnetic metals Cr, Fe and Co too low in energy beside many of their compounds, so one that has been made can seem unstable, most of all where that element is among its competing phases.", "r²SCAN can give a metal moments that are too large, or that the real one lacks, and can choose the wrong order.", "r²SCAN's large moments on Mn made several metals' volumes over 5% too large in our tests."], "structure": {"cell": {"a": 6.297, "b": 3.664, "c": 11.035, "beta": 90.53}, "sites": [["Mn", "1a", 0, 0, 0], ["Mn", "1a", -0.0116, 0, 0.4071], ["Mn", "1a", 0.0979, 0, 0.6981], ["Mn", "1a", 0.4882, 0, 0.4897], ["Mn", "1a", 0.4928, 0, 0.9096], ["Mn", "1a", 0.6024, 0, 0.2019], ["Co", "1b", 0.3249, 0.5, 0.3304], ["Co", "1b", 0.4296, 0.5, 0.6984], ["Co", "1b", 0.9392, 0.5, 0.2057], ["Rh", "1b", 0.3245, 0.5, 0.0741], ["Rh", "1b", 0.8206, 0.5, 0.8315], ["Rh", "1b", 0.8221, 0.5, 0.5713], ["As", "1a", 0.187, 0, 0.2134], ["As", "1a", 0.6671, 0, 0.6998], ["As", "1b", 0.2031, 0.5, 0.8631], ["As", "1b", 0.2037, 0.5, 0.5298], ["As", "1b", 0.6925, 0.5, 0.3615], ["As", "1b", 0.7074, 0.5, 0.042]], "relaxed_in": "r²SCAN", "starting_structure": "a calculated one from the Materials Project"}, "values": {"mean_charges_e": {"Mn": 0.92, "Co": 0.03, "Rh": -0.49, "As": -0.69}, "charges_of_unlike_sites_e": {"As1": -0.65, "As2": -0.47, "As3": -0.7, "As4": -0.8, "As5": -0.8, "As6": -0.7}, "mean_basin_volumes_Å3": {"Mn": 11.1, "Co": 11.9, "Rh": 16.7, "As": 17.1}}, "ground_state": {"method": "r²SCAN", "program": "our DFT code", "energy_above_hull_meV_per_atom": 23, "magnetic_order": "ferrimagnetic"}, "run_times": {"this_property": ["Our DFT code, r²SCAN single point with Bader charges (18 atoms, 400 k-points, spin-polarised): 3.8 min on 16 vCPUs (AMD EPYC)."]}}